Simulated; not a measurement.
{"formula": "USiPO", "space_group": "Pmc2_1", "property": "magnetic ground state among collinear orders", "method": {"name": "r²SCAN", "program": "dft", "known_error": "On compounds of Ce, Yb and the actinides in our tests, it told rightly whether a magnet has a net moment or is an antiferromagnet in 29 of 41, and gave moments to 30 of 43 that have no magnetic order. Its competing phases and elements may have used any of our builds. Put on one zero, their energies agreed within 0.13 meV per atom in nine of ten, but about one magnetic run in fifty ended in another state."}, "notes": ["The moments are spins alone, and a site's is that within a sphere whose radius is about 0.4 of its atom's shortest bond.", "The values with spin–orbit coupling rest on a further run, with no atom moved and the spins started along c. All the others leave it out. A small change in an actinide's spin doesn't show that the coupling matters little.", "A partly filled 5f shell has several states in r²SCAN, and a calculation can end in one that is up to 0.1 eV per atom above the lowest, with another gap and another ranking of the magnetic orders. In our tests, r²SCAN's volumes for metals with moments on uranium ran from 4% too small to 7% too large.", "The moments on uranium are the spins alone, without the orbital moment, which opposes the spin and is usually as large or larger. The real moments on uranium, and their order, may be quite different, and in many such metals they vanish.", "The fillings of the 5f orbitals in these states weren't compared, so some of the difference between them may not be a coupling of the spins.", "r²SCAN puts the filled 5f levels of uranium too high and the empty ones too low, so the real gap may be much wider than r²SCAN's.", "The ground state's two gaps alone don't show whether spin–orbit coupling has inverted the bands."], "caution": "Some of these results are doubtful; see the notes after them.", "values": {"magnetic_order": "antiferromagnetic", "kind_of_order_is_decided_in_this_method": true, "net_moment_μB_per_formula_unit": 0.0, "site_moments_μB": {"U": [2.12, -2.12], "P": [0.03, -0.03]}, "with_spin_orbit": {"sizes_of_spin_moments_μB": {"U": 1.97}}, "without_it_on_the_same_k_points": {"sizes_of_spin_moments_μB": {"U": 2.12}}, "list_of_orders": [{"order": "the ground state's order (spins opposed in all of the U–U pairs at 3.67 Å, none at 4.56 Å, all at 5.90 Å and none at 5.92 Å)", "energy_meV_per_magnetic_atom": -52}, {"order": "spins opposed in all of the U–U pairs at 3.67 Å, half at 4.56 Å, all at 5.90 Å and half at 5.92 Å", "energy_meV_per_magnetic_atom": -40}, {"order": "spins opposed in all of the U–U pairs at 3.67 Å, all at 4.56 Å, none at 5.90 Å and none at 5.92 Å", "energy_meV_per_magnetic_atom": -36}, {"order": "spins opposed in half of the U–U pairs at 3.67 Å, half at 4.56 Å, all at 5.90 Å and half at 5.92 Å", "energy_meV_per_magnetic_atom": -36}, {"order": "parallel spins", "energy_meV_per_magnetic_atom": 0}]}, "structure": {"cell": {"a": 3.677, "b": 5.999, "c": 6.996}, "sites": [["U", "2a", 0, 0.2535, 0], ["Si", "2b", 0.5, 0.3621, 0.4077], ["P", "2a", 0, 0.2335, 0.5767], ["O", "2b", 0.5, 0.2295, 0.1933]], "relaxed_in": "r²SCAN", "starting_structure": "a calculated one from the Open Quantum Materials Database"}, "ground_state": {"method": "r²SCAN", "program": "dft", "energy_above_hull_meV_per_atom": 436}, "notes_on_the_results": {"notes": ["By their coarse meshes of k-points, the list's energies can be several meV off.", "Spins are opposed in all of the U–U pairs at 3.68 Å and in all at 4.58 Å. The spins form (110) layers 1.6 Å apart, two up and two down.", "This is the lowest state found from 16 collinear starts. The list's distances and energies, per U, are from rougher runs with fewer k-points, on the structure relaxed from parallel spins. With the two compared states relaxed and with the full k-points, this state lies 65 meV per U below parallel spins. The list leaves out further states, from −35 up."]}}